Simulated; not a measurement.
{"formula": "Y3Sc3IrTe2", "space_group": "P-62m", "property": "magnetic moments under pressure", "method": {"name": "r²SCAN, from cells of slightly less and more volume with the shape and atoms relaxed, at 0 K", "program": "dft", "known_error": "In our tests of r²SCAN on three strongly magnetic metals, the net moment's fall with pressure was within 12% of the measured one in two of them, but three times too small in YFe₂, and in 29 crystals whose d ln m/d ln V was 1 or more, another meta-GGA found no magnetic order in half, and typically differed by a factor of two in the rest."}, "notes": ["The values leave out spin–orbit coupling."], "caution": "Some of these results are doubtful; see the notes after them.", "structure": {"cell": {"a": 7.971, "c": 4.021}, "sites": [["Y", "3f", 0.3898, 0, 0], ["Sc", "3g", 0.7705, 0, 0.5], ["Ir", "1a", 0, 0, 0], ["Te", "2d", "1/3", "2/3", 0.5]], "relaxed_in": "r²SCAN", "starting_structure": "a calculated one from the Open Quantum Materials Database"}, "values": {"log_moment_slope_with_log_volume": null, "hydrostatic_bulk_modulus_GPa": 70.3}, "ground_state": {"method": "r²SCAN", "program": "dft", "energy_above_hull_meV_per_atom": 8, "magnetic_order": "ferromagnetic", "kind_of_order_is_decided_in_this_method": false}, "notes_on_the_results": {"notes": ["With 2% less and more volume (steps of 0.02 in ln V), and the shape and atoms relaxed, in the same magnetic order, the pressure changes by +1.48 and −1.33 GPa, which is a bulk modulus of 70.3 GPa. Each 1% of volume changes a by 0.33% and c by 0.35%.", "The integral of the spin density's size, which is 0.14 μB per atom, changes by +3.24% when squeezed and by −6.43% when stretched. Those make no single slope, as where the spin state changes. The squeezed side alone gives a d ln m/d ln V of −1.62 and the stretched side −3.22, and neither counts as a result.", "Its elastic constants didn't settle whether the structure is mechanically stable, and these results are for it with its symmetry kept.", "The remaining notes are on the crystal's structure and ground state.", "The magnetic order is undecided, since the lowest states are too close to rank with confidence. DFT often gives a metal weak moments that the real one lacks, so this one's may not be real."]}, "run_times": {"this_property": ["r²SCAN relaxation in a fixed cell, 5 runs (9 atoms, 588 k-points, spin-polarised): from 38 s (2 steps) to 52 s (3 steps) on 16 vCPUs (AMD EPYC), summing to 3.8 min."]}}